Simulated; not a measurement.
{"title": "HF breaking the last Ge–Ge back bond of (*Ge)Ge(OH)₃, on Ge(111), with one H on each top Ge atom (after 2 H₂O)", "sort": "cleavage of the last back bond", "process": "chemical etching, by neutral molecules or atoms in a vacuum, with no ions, light or solvent", "equation": "(*Ge)Ge(OH)₃ + HF(g) → *GeH + GeF(OH)₃(g)", "notation": "A star marks an atom that is bound to the rest of the solid, a dot a dangling bond, and (g) one molecule or atom in the gas.", "surface": "Ge(111), with one H on each top Ge atom. On the reacting Ge atom, OH took the place of H. The surface had already been through (*Ge)₃Ge(OH) + H₂O(g) → (*Ge)₂Ge(OH)₂ + *GeH. Then came (*Ge)₂Ge(OH)₂ + H₂O(g) → (*Ge)Ge(OH)₃ + *GeH. Each earlier step gave the lowest such product that a search found, whatever its barrier.", "molecules": ["HF, hydrogen fluoride"], "series": [{"series": "A molecule breaks one of a surface atom's bonds (the proton's relay: none; the surface: Ge(111), with one H on each top Ge atom; the site: 1; the bond: to *Ge (a back bond); the atom's end groups: (OH)₃; the atom's bonds to the solid: 1; the earlier steps: 2 × H₂O)", "what_changes": "the etchant", "here": "HF"}, {"series": "A molecule breaks one of a surface atom's bonds (the etchant: HF; the proton's relay: none; the atom's end groups: (OH)₃; the atom's bonds to the solid: 1; the earlier steps: 2 × H₂O; the kind of bond: one to the solid)", "what_changes": "the surface and its site", "here": "Ge(111), with one H on each top Ge atom; site 1; (*Ge)Ge(OH)₃; bond to *Ge (a back bond)"}, {"series": "A molecule breaks one of a surface atom's bonds (the etchant: HF; the proton's relay: none; the surface: Ge(111), with one H on each top Ge atom; the site: 1; the atom's end groups at first: (OH); the kind of bond: one to the solid; the earlier steps' gas: H₂O)", "what_changes": "the number of earlier steps on that atom", "here": "2, (*Ge)Ge(OH)₃, bond to *Ge (a back bond)"}], "method": {"slab": "The slab was cut from the bulk crystal, with 3 bilayers and an H-capped back. The lowest bilayer and its H are held. For this record DFT relaxed all but the 27 held atoms of the slab's 79 (Ge₅₄H₂₂O₃), in a periodic cell of 12.00 by 12.00 Å at 120° (1.25 nm²) that is 27.5 Å high. The cell's sides and the held atoms' places were set beforehand, with our DFT code, another plane-wave PAW code.", "dft": "Plane-wave PAW DFT in VASP 6.6.1, with a cutoff of 500 eV, a 2×2 mesh of k-points shifted from Γ by 0.5 and 0.5 of a step, Gaussian smearing of 0.01 eV and a dipole correction. Each gas is one molecule in a box, at the same cutoff. The PAW datasets are VASP's F_GW_new, Ge_GW, Ge_d, H_GW and O_GW_new, whose projectors are applied in real space on slabs. Of an element's two, the one with the d shell as valence is for its atoms in the bonds that the search named, those that leave, those bound to N, O or F before the step, and a gas's. Structures were converged on r²SCAN+rVV10's own forces, to 0.045 eV/Å unless a doubt says otherwise, by our optimiser, in which a learned potential only chooses the next point. Each energy is then a single point from a fresh start, with its total moment held at a whole number. Where a closed shell on a slab had orbitals that polarise easily, or a narrow gap, a start with opposed moments was tried too, and a triplet if that won, if the gap was narrow or, in r²SCAN+rVV10, if one atom had filled and empty levels close together. A molecule with a small gap was tried at other total moments. Other methods began from r²SCAN+rVV10's moments, and on a slab kept an open shell's total. The lowest state is given, and that search can miss a lower one. The values in HSE06-D3(BJ), rev-vdW-DF2 and RPBE are such single points on r²SCAN+rVV10's structures, and not those methods' own minima or saddles. RPBE has no dispersion term, so can put a state that dispersion binds, as it does a large adsorbed molecule, far too high. Short launches in RPBE start each run, seed its spins, and print the charges of r²SCAN+rVV10's orbitals, which they then hold still. Their energies and forces, of which VASP can warn, aren't used. HSE06's exact exchange is on VASP's coarser grid (PRECFOCK = Fast), which by an estimate puts about 1% of such cases off by 0.02 to 0.05 eV, or over 10% of a small value.", "search": "Paths were searched with the potential PET-MAD (PET-MAD-S 1.6, learned from r²SCAN without spin), with D3(BJ) added. From 1 choice of reacting atoms it relaxed 112 poses with the bonds half made, tried to climb from 16 of them to saddles, and drove the bonds from 10 other starts, and found 24 paths, repeats included. 3 of the lowest paths were then tried in DFT. The record gives one that runs downhill from the gas if there is one, and otherwise the lowest, preferring those without side reactions. Each saddle has a negative curvature in DFT, and was followed down on both sides. A lower path, or another reaction altogether, may exist. Any barrier between the gas and the path's start wasn't searched for in DFT. Beside those counts, a second search from 36 new starts, with another learned potential, offered DFT one further path. The path that is given came from it. The lowest product was also sought by a second search, from new starts.", "clusters": "A value “on a cluster” is the slab's in HSE06-D3(BJ), plus the named method's less HSE06-D3(BJ)'s on H13FGe5O3, which is cut from each structure around the reacting atoms, with H on its 7 cut bonds. A gas is its own cluster. Those runs are PySCF's, all-electron and scalar-relativistic (X2C), with density fitting and no counterpoise correction. The functionals are in x2c-TZVPPall with added diffuse functions, and the VV10 and rVV10 terms are evaluated on densities that were converged without them. Whatever the cluster leaves out, such as most of a molecule's binding by dispersion, stays the hybrid's. As a test of the cut, the change from r²SCAN+rVV10 to HSE06-D3(BJ) in the barrier differs by 0.01 eV between cluster and slab, or 1% of that value. In six steps of deposition, ωB97M-V's values on a cluster lay a mean 0.07 eV (6%) from its values on the whole slab in our DFT code, mostly binding more, and 0.19 eV (25%) for one adsorption.", "zero_point_terms": "They are harmonic, from the vibrations of 15 atoms at and around the reacting bonds, with all the others held. DFT's are from central differences of 0.03 Å, which soften the turning of an X–H, so that a free H₂'s or HF's reads up to about 200i cm⁻¹. "}, "known_errors": ["Where 17 saddles from the same search were set against experiments, mostly for small molecules on silicon and metals, r²SCAN+rVV10's energy from the gas was off by 0.38 eV on average (70% of their mean size), and too low in 16. Against seven measured activation energies of eliminations from silanes, halodisilanes and germanes in the gas, r²SCAN+rVV10 with zero-point terms was off by 0.18 eV on average (8%), and missed our mark on the changes between like reactions (0.28 eV off, or about 100% of their mean size). On those molecules ωB97M-V (7%) and CCSD(T) (5%) met our marks. The highest step of one atom's removal didn't predict the measured activation energies of eight whole etches of Si and SiO₂, and missed our mark. Three of those, all by halogens or their atoms, had a stage for which no path to a stable product was found, and the other five were off by 0.8 eV on average (about 80%). These checks, and any counts of repeated searches, are from calculations in our DFT code, another code. The quickest 26 of 28 steps that were searched afresh in both codes had the same sort of outcome, though in one a search found only a part of the path. Their r²SCAN+rVV10 barriers and other energies differed by a mean 0.018 eV (under 2%), and by at most 0.05 eV but for two reaction energies (0.13 and 0.28 eV), whose searches probably found different products. The other 2 weren't compared.", "In a random 44 steps with a whole barrier, a harder search from another seed moved that by a mean 0.04 eV (3%), and lowered no highest saddle by over 0.05 eV, but in two it found only a barrier 0.3 or 0.5 eV (5 or 48%) higher. Of eight with a partial or stray path, it lowered one by 1.05 eV (75% of those barriers' mean). Of 11 with no barrier, it gave a saddle in one. ", "Energies are electronic ones, extrapolated to no smearing, with no zero-point, thermal or entropy terms and no spin–orbit coupling. They hold for this slab and coverage, and the slab's size wasn't varied for this case.", "A surface that earlier steps prepared may not be in its lowest form. ", "The earlier steps leave the group in a pit, where its neighbours' new atoms can press on it, and its leaving relieves that strain. "], "reacting_bonds": {"mechanism_searched": "The reacting Ge atom gains F, and the Ge atom from which it parts gains H.", "site_and_mechanism": "directly", "bonds_to_form": ["Ge46–F80", "Ge37–H81"], "bonds_to_break": ["F80–H81", "Ge46–Ge37"]}, "outcome": "One saddle was found on the path.", "values": [{"quantity": "barrier", "definition": "The energy of the saddle less that of the adsorbed complex. The path itself starts 0.32 eV above the latter, and no barrier between those two was calculated.", "eV": {"r²SCAN+rVV10": 1.87, "HSE06-D3(BJ)": 2.11, "rev-vdW-DF2": 1.83, "RPBE": 2.01, "ωB97M-V on a cluster": 2.18}, "agreement": "The slab's 3 methods with dispersion span 0.28 eV, or 15% of r²SCAN+rVV10's value.", "zero_point_term_to_add_eV": {"r²SCAN+rVV10": -0.14}}, {"quantity": "saddle's energy from the gas", "definition": "The energy of the saddle less that of the reactants apart. It's negative where the saddle lies below the gas's level.", "eV": {"r²SCAN+rVV10": 1.3, "HSE06-D3(BJ)": 1.6, "rev-vdW-DF2": 1.31, "RPBE": 1.71, "ωB97M-V on a cluster": 1.68}, "agreement": "The slab's 3 methods with dispersion agree on the sign, and span 0.30 eV, or 23% of r²SCAN+rVV10's value. RPBE, without dispersion, has the same sign as r²SCAN+rVV10.", "zero_point_term_to_add_eV": {"r²SCAN+rVV10": -0.05}}, {"quantity": "reverse barrier", "definition": "The energy of the saddle less that of the path's end.", "eV": {"r²SCAN+rVV10": 2.03, "HSE06-D3(BJ)": 2.25, "rev-vdW-DF2": 1.87, "RPBE": 2.29, "ωB97M-V on a cluster": 2.48}, "agreement": "The slab's 3 methods with dispersion span 0.38 eV, or 19% of r²SCAN+rVV10's value.", "zero_point_term_to_add_eV": {"r²SCAN+rVV10": -0.04}}, {"quantity": "adsorption energy", "definition": "The energy of the adsorbed complex less that of the reactants apart. It's negative where the gas binds, before it reacts. Only places near the reacting sites were searched.", "eV": {"r²SCAN+rVV10": -0.57, "HSE06-D3(BJ)": -0.51, "rev-vdW-DF2": -0.52, "RPBE": -0.3, "ωB97M-V on a cluster": -0.5}, "agreement": "The slab's 3 methods with dispersion agree on the sign, and span 0.06 eV, or 11% of r²SCAN+rVV10's value. RPBE, without dispersion, has the same sign as r²SCAN+rVV10.", "zero_point_term_to_add_eV": {"r²SCAN+rVV10": 0.1}}, {"quantity": "reaction energy", "definition": "The energy of the products apart less that of the reactants apart. It's negative where the step releases energy. The surface after was relaxed from this path's end, and may not be in its lowest form.", "eV": {"r²SCAN+rVV10": -0.26, "HSE06-D3(BJ)": -0.17, "rev-vdW-DF2": -0.12, "RPBE": -0.87, "ωB97M-V on a cluster": -0.33}, "agreement": "The slab's 3 methods with dispersion agree on the sign, and span 0.14 eV, or 54% of r²SCAN+rVV10's value. RPBE, without dispersion, has the same sign as r²SCAN+rVV10.", "zero_point_term_to_add_eV": {"r²SCAN+rVV10": -0.03}}, {"quantity": "reaction energy before anything leaves", "definition": "The energy of the path's end less that of the reactants apart.", "eV": {"r²SCAN+rVV10": -0.73, "HSE06-D3(BJ)": -0.65, "rev-vdW-DF2": -0.56, "RPBE": -0.57, "ωB97M-V on a cluster": -0.8}, "agreement": "The slab's 3 methods with dispersion agree on the sign, and span 0.17 eV, or 23% of r²SCAN+rVV10's value. RPBE, without dispersion, has the same sign as r²SCAN+rVV10.", "zero_point_term_to_add_eV": {"r²SCAN+rVV10": 0.0}}, {"quantity": "desorption energy of what leaves", "definition": "The energy of the products apart less that of the path's end. It includes the surface's relaxation afterwards, and no barrier to it was searched for.", "eV": {"r²SCAN+rVV10": 0.48, "HSE06-D3(BJ)": 0.48, "rev-vdW-DF2": 0.43, "RPBE": -0.29, "ωB97M-V on a cluster": 0.47}, "agreement": "The slab's 3 methods with dispersion agree on the sign, and span 0.05 eV, or 10% of r²SCAN+rVV10's value. RPBE, without dispersion, has the opposite sign to r²SCAN+rVV10.", "zero_point_term_to_add_eV": {"r²SCAN+rVV10": -0.03}}], "rate_constants": {"about": "log₁₀ of rates in s⁻¹ over one saddle at one site, by harmonic transition-state theory. Each takes its method's energies, and r²SCAN+rVV10's quantum vibrations of the atoms that the zero-point terms cover, with those under 50 cm⁻¹ raised to that. The spread is that of the methods with dispersion. It isn't the whole error, since tunnelling, other paths, anharmonic motion and the other atoms' entropy are left out. None is given where a barrier is too low for the theory, or from a molecule that the method binds by under 3kT. They haven't been checked against measurements, and aren't rates of growth or etching.", "tables": [{"of": "From the gas over the saddle. It's for a free site and an ideal gas at 1 Torr, and holds while adsorbed molecules mostly desorb again. None is given where they would mostly fill the site.", "rates": [{"celsius": 25, "log10_per_second": {"r²SCAN+rVV10": -18.4, "HSE06-D3(BJ)": -23.5, "rev-vdW-DF2": -18.5, "RPBE": -25.4, "ωB97M-V on a cluster": -24.8}, "spread_in_decades": 6.4}, {"celsius": 250, "log10_per_second": {"r²SCAN+rVV10": -9.5, "HSE06-D3(BJ)": -12.4, "rev-vdW-DF2": -9.6, "RPBE": -13.5, "ωB97M-V on a cluster": -13.1}, "spread_in_decades": 3.6}, {"celsius": 600, "log10_per_second": {"r²SCAN+rVV10": -4.6, "HSE06-D3(BJ)": -6.4, "rev-vdW-DF2": -4.7, "RPBE": -7.0, "ωB97M-V on a cluster": -6.8}, "spread_in_decades": 2.2}]}, {"of": "From the adsorbed complex over the saddle. The molecule can desorb instead, so this doesn't rank gases by how readily they react.", "rates": [{"celsius": 25, "log10_per_second": {"r²SCAN+rVV10": -17.0, "HSE06-D3(BJ)": -21.1, "rev-vdW-DF2": -16.3, "RPBE": -19.4, "ωB97M-V on a cluster": -22.4}, "spread_in_decades": 6.1}, {"celsius": 250, "log10_per_second": {"r²SCAN+rVV10": -4.4, "HSE06-D3(BJ)": -6.7, "rev-vdW-DF2": -4.0, "RPBE": -5.8, "ωB97M-V on a cluster": -7.5}, "spread_in_decades": 3.5}, {"celsius": 600, "log10_per_second": {"r²SCAN+rVV10": 2.4, "HSE06-D3(BJ)": 1.0, "rev-vdW-DF2": 2.6, "RPBE": null, "ωB97M-V on a cluster": 0.5}, "spread_in_decades": 2.1}]}, {"of": "Backwards from the path's end over the saddle. The molecule can desorb instead, so this doesn't rank gases by how readily they react.", "rates": [{"celsius": 25, "log10_per_second": {"r²SCAN+rVV10": -22.3, "HSE06-D3(BJ)": -26.0, "rev-vdW-DF2": -19.5, "RPBE": null, "ωB97M-V on a cluster": -29.9}, "spread_in_decades": 10.4}, {"celsius": 250, "log10_per_second": {"r²SCAN+rVV10": -7.9, "HSE06-D3(BJ)": -10.0, "rev-vdW-DF2": -6.3, "RPBE": null, "ωB97M-V on a cluster": -12.2}, "spread_in_decades": 5.9}, {"celsius": 600, "log10_per_second": {"r²SCAN+rVV10": -0.2, "HSE06-D3(BJ)": -1.4, "rev-vdW-DF2": 0.8, "RPBE": null, "ωB97M-V on a cluster": -2.8}, "spread_in_decades": 3.6}]}]}, "notes": ["A separate search over sites and conformers found no product of this equation alone that lies more than 0.05 eV below this path's."], "states": {"about": "All of these are r²SCAN+rVV10's, unless a key names another method. An atom's number is its place in the cell, and a bonded neighbour is any atom within about 1.3 times the sum of the covalent radii, which at a saddle can be a mere contact. Energies count from the surface before the step, with any arriving gas far away. An imaginary wavenumber is from DFT's curvature along a direction that the optimiser's model gave, so its size is roughly a lower limit. Stiff vibrations are the harmonic ones above 1300 cm⁻¹, of the atoms around the reacting bonds alone. A slab's gap and edges are those of the whole thin slab at its k-points, surface states and underside included, so they aren't the material's own. Those points omit Γ, so they can overstate even the slab's gap, and serve only to compare states. Where a molecule has no bound empty level, its LUMO is a state of its box. The dipole is the whole cell's, and is positive where its positive end is on top. Bader's charges are left out where their basins were doubtful, and on a slab with covalent bonds between like atoms, where their signs can mislead. Hirshfeld's are on another scale, and are usually several times smaller. ", "in_order": [{"state": "the surface before the step", "is": "a minimum", "lengths_Å": {"Ge46–Ge37": 2.47}, "stiff_vibrations_per_cm": [2012, 2071, 3751, 3765, 3770], "bonded_neighbours_Å": {"Ge37": "Ge47 2.43, Ge52 2.44, Ge46 2.47, Ge28 2.53", "Ge46": "O74 1.79, O77 1.79, O72 1.79, Ge37 2.47"}, "hirshfeld_charges_e": {"Ge37": 0.03, "Ge46": 0.44}, "gap_eV": {"r²SCAN+rVV10": 1.5, "HSE06-D3(BJ)": 1.86}, "band_edges_from_the_vacuum_eV": {"r²SCAN+rVV10": {"highest_filled": -4.72, "lowest_empty": -3.22}, "HSE06-D3(BJ)": {"highest_filled": -4.92, "lowest_empty": -3.06}}, "dipole_e_Å": 0.0}, {"state": "the arriving gas", "is": "a molecule of HF", "lengths_Å": {"F80–H81": 0.92}, "stiff_vibrations_per_cm": [4055], "bonded_neighbours_Å": {"F80": "H81 0.92", "H81": "F80 0.92"}, "hirshfeld_charges_e": {"F80": -0.22, "H81": 0.22}, "homo_lumo_gap_eV": {"r²SCAN+rVV10": 9.72, "HSE06-D3(BJ)": 10.73}}, {"state": "the adsorbed complex", "is": "a minimum off the path, the lowest that was found with the gas whole, which may lie at another site", "energy_eV": -0.57, "lengths_Å": {"F80–H81": 0.96, "H81–O77": 1.57, "F80–H73": 2.01}, "stiff_vibrations_per_cm": [2085, 2106, 3126, 3668, 3754, 3756], "bonded_neighbours_Å": {"H73": "O72 0.97", "O77": "H79 0.97, Ge46 1.84", "F80": "H81 0.96", "H81": "F80 0.96"}, "hirshfeld_charges_e": {"H73": 0.12, "O77": -0.25, "F80": -0.22, "H81": 0.12}, "gap_eV": {"r²SCAN+rVV10": 1.48, "HSE06-D3(BJ)": 1.85}, "dipole_e_Å": -0.18}, {"state": "the path's start", "is": "a minimum", "energy_eV": -0.25, "lengths_Å": {"Ge46–F80": 3.48, "Ge37–H81": 4.1, "F80–H81": 0.95, "Ge46–Ge37": 2.48}}, {"state": "the saddle", "is": "a saddle", "energy_eV": 1.3, "lengths_Å": {"Ge46–F80": 2.19, "Ge37–H81": 1.84, "F80–H81": 1.33, "Ge46–Ge37": 2.92}, "angles_deg": {"H81–F80–Ge46": 57, "Ge37–Ge46–F80": 73, "F80–H81–Ge37": 155, "Ge46–Ge37–H81": 38}, "imaginary_wavenumber_per_cm": 1099, "stiff_vibrations_per_cm": [2054, 2075, 3755, 3756, 3773], "bonded_neighbours_Å": {"Ge37": "H81 1.84, Ge52 2.44, Ge47 2.45, Ge28 2.54, Ge46 2.92", "Ge46": "O77 1.76, O72 1.76, O74 1.77, H81 1.84, F80 2.19, Ge37 2.92", "F80": "Ge46 2.19", "H81": "Ge46 1.84, Ge37 1.84"}, "hirshfeld_charges_e": {"Ge37": 0.05, "Ge46": 0.53, "F80": -0.21, "H81": 0.01}, "gap_eV": {"r²SCAN+rVV10": 1.17, "HSE06-D3(BJ)": 1.57}, "dipole_e_Å": -0.18}, {"state": "the path's end", "is": "a minimum", "energy_eV": -0.73, "lengths_Å": {"Ge46–F80": 1.74, "Ge37–H81": 1.52, "F80–H81": 2.83, "Ge46–Ge37": 4.35}, "stiff_vibrations_per_cm": [2002, 2075, 2128, 3717, 3745, 3802], "bonded_neighbours_Å": {"Ge37": "H81 1.52, Ge47 2.41, Ge52 2.41, Ge28 2.43", "Ge46": "O74 1.74, O77 1.74, O72 1.75, F80 1.74", "F80": "Ge46 1.74", "H81": "Ge37 1.52"}, "hirshfeld_charges_e": {"Ge37": 0.04, "Ge46": 0.66, "F80": -0.21, "H81": -0.06}, "gap_eV": {"r²SCAN+rVV10": 1.56, "HSE06-D3(BJ)": 1.9}, "dipole_e_Å": 0.12}, {"state": "the surface after the step", "is": "a minimum", "lengths_Å": {"Ge37–H81": 1.53}, "stiff_vibrations_per_cm": [2064, 2071, 2104], "bonded_neighbours_Å": {"Ge37": "H81 1.53, Ge47 2.41, Ge52 2.41, Ge28 2.44", "H81": "Ge37 1.53"}, "hirshfeld_charges_e": {"Ge37": 0.05, "H81": -0.06}, "gap_eV": {"r²SCAN+rVV10": 1.56, "HSE06-D3(BJ)": 1.9}, "band_edges_from_the_vacuum_eV": {"r²SCAN+rVV10": {"highest_filled": -4.71, "lowest_empty": -3.15}, "HSE06-D3(BJ)": {"highest_filled": -4.89, "lowest_empty": -3.0}}, "dipole_e_Å": 0.0}, {"state": "the leaving gas", "is": "a molecule of GeH₃O₃F", "lengths_Å": {"Ge46–F80": 1.73}, "stiff_vibrations_per_cm": [3803, 3804, 3808], "bonded_neighbours_Å": {"Ge46": "F80 1.73, O72 1.74, O74 1.74, O77 1.74", "F80": "Ge46 1.73"}, "hirshfeld_charges_e": {"Ge46": 0.66, "F80": -0.26}, "homo_lumo_gap_eV": {"r²SCAN+rVV10": 6.85, "HSE06-D3(BJ)": 7.94}}]}, "structures": {"about": "Positions in Å of the reacting groups and the atoms that hold them, with the vacuum along +z. The minima and saddles are r²SCAN+rVV10's. The slab is periodic in its plane, so two bonded atoms may be printed a cell apart.", "the path's start": "Ge28 2.08 8.04 11.75; Ge37 1.89 8.14 14.28; Ge46 3.01 7.47 16.39; Ge47 1.89 10.53 14.79; Ge52 -0.15 6.95 14.89; O72 1.94 8.18 17.63; H73 2.44 8.76 18.21; O74 2.88 5.72 16.71; H76 2.57 5.61 17.61; O77 4.68 7.90 16.86; H79 4.71 8.81 17.17; F80 3.71 10.53 17.90; H81 3.03 10.72 17.27", "the saddle": "Ge28 2.07 8.05 11.75; Ge37 1.89 8.18 14.28; Ge46 3.00 7.12 16.75; Ge47 1.87 10.55 14.87; Ge52 -0.12 6.92 14.88; O72 2.13 8.07 17.96; H73 2.49 8.97 17.97; O74 2.08 5.61 16.81; H76 1.23 5.78 17.25; O77 4.61 6.47 17.03; H79 5.24 7.20 16.95; F80 4.06 8.99 16.33; H81 3.31 8.37 15.44", "the path's end": "Ge28 2.00 8.08 11.61; Ge37 1.91 8.14 14.04; Ge46 3.98 7.06 17.70; Ge47 1.99 10.41 14.85; Ge52 -0.02 6.93 14.83; O72 3.79 7.41 19.41; H73 4.07 8.31 19.61; O74 2.62 6.15 17.11; H76 1.77 6.54 17.36; O77 5.36 6.09 17.27; H79 6.17 6.60 17.14; F80 4.11 8.62 16.94; H81 3.13 7.41 14.58"}, "run_times": ["relaxations with the learned potential PET-MAD and D3(BJ), 2 runs (73 to 79 atoms): 31 to 250 s each on 8 vCPUs (Intel Xeon).", "search for the lowest product with the learned potential PET-MAD and D3(BJ), 3 runs (76 to 81 atoms): 151 to 476 s each on 16 vCPUs (AMD EPYC).", "search for the step's paths with the learned potential PET-MAD and D3(BJ) (81 atoms): 1,999 s on 16 vCPUs (AMD EPYC).", "starts for a second search with the learned potential PET-MAD and D3(BJ) (81 atoms): 164 s on 8 vCPUs (Intel Xeon).", "searches for saddles and their ends with a learned potential, and not DFT (81 atoms): 58 s on one shared H100.", "single points on a second search's paths with the learned potential PET-MAD and D3(BJ) (81 atoms): 128 s on 4 vCPUs (Intel Xeon).", "first guesses at the step's saddles with the learned potential PET-MAD and D3(BJ) (81 atoms): 292 s on 16 vCPUs (AMD EPYC).", "relaxations with a learned potential, and not DFT (73 atoms): 13 s on one shared H100.", "checks of the proposed structures with the learned potential PET-MAD and D3(BJ) (81 atoms): 68 s on 8 vCPUs (Intel Xeon).", "single points of a molecule or a capped cluster in HSE06-D3(BJ), ωB97M-V, r²SCAN+rVV10, in a triple-zeta basis, in PySCF, 4 runs (20 to 22 atoms): 164 to 224 s each on 16 vCPUs (AMD EPYC).", "single points of a molecule or a capped cluster in HSE06-D3(BJ), ωB97M-V, r²SCAN+rVV10, in a triple-zeta basis, in PySCF, 3 runs (2 to 14 atoms): 10 to 83 s each on 8 vCPUs (AMD EPYC, Intel Xeon)."]}